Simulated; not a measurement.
{"formula": "Ti2MoCo", "space_group": "P4/mmm", "property": "orbital make-up of the electronic states", "method": {"name": "r²SCAN, with Löwdin's projections of the states", "program": "our DFT code", "known_error": "In our tests on 61 crystals, our DFT code and VASP agreed within 0.05 eV on a centre and 1 point on a share nine times in ten, but another choice of orbitals often changes a share by 10 to 60% of itself, and typically moves a centre by 0.1 eV, or by 0.3 for an early metal's d and 0.7 for a metal's p."}, "notes": ["Our DFT code projects the states on free atoms' orbitals, made orthogonal by Löwdin's method, and our own script averages over energy, so counts and shares are approximate.", "A shell's centre is the mean energy of the middle 80% of its filled states, over all its element's atoms, and its marks are the means around their 10% and 90% points. Its count includes its share of the bonds, so a formally empty shell has one too.", "Energies are from the Fermi level, and states are counted down to −12 eV, or −17 for Ti 3d and Mo 4d. A shell may have gaps between its marks, so its centre is a mean and needn't be a level. Weight in a distant band can pull a mark far out, and the centre too.", "Densities of states are of both spins, and are converged to about 5%, except beside narrow peaks and in dips. Those at the Fermi level are averaged over about 0.1 eV, so beside a steep edge they take in its tail.", "The rest of the states lies in shells that aren't named, such as most elements' outer s, or in no orbital, as between the atoms. Most metals' empty p shells aren't projected on, so their neighbours' counts and shares take in part of that weight.", "The remaining notes are on the crystal's structure and ground state.", "r²SCAN puts the magnetic metals Cr, Fe and Co too low in energy beside many of their compounds, so one that has been made can seem unstable, most of all where that element is among its competing phases.", "r²SCAN can give a metal moments that are too large, or that the real one lacks, and can choose the wrong order."], "caution": "The crystal's structure or ground state is in some doubt; see the notes after the results.", "values": {"filled_shells": {"Ti 3d": {"electrons_per_atom": 2.9, "centre_eV": -1.82, "lower_mark_eV": -3.6, "upper_mark_eV": -0.4}, "Mo 4d": {"electrons_per_atom": 5.5, "centre_eV": -1.89, "lower_mark_eV": -3.5, "upper_mark_eV": -0.5}, "Co 3d": {"electrons_per_atom": 7.8, "centre_eV": -2.24, "lower_mark_eV": -3.5, "upper_mark_eV": -1.0}}, "states_at_the_fermi_level_per_eV_per_atom": 0.79, "mean_states_per_eV_per_atom_in_ranges_from_the_fermi_level": {"−1.5 to 0 eV": 1.2, "−0.3 to 0 eV": 0.75, "0 to 0.3 eV": 0.84, "0 to 1.5 eV": 0.81}, "shares_at_the_fermi_level_percent": {"Ti 3d": 41, "Mo 4d": 32, "Co 3d": 11, "the rest": 16}, "states_at_the_fermi_level_per_eV_per_atom_of_its_element": {"Ti 3d": 0.65, "Mo 4d": 1.01, "Co 3d": 0.36}}, "structure": {"cell": {"a": 3.077, "c": 6.135}, "sites": [["Ti", "2g", 0, 0, 0.2578], ["Mo", "1c", 0.5, 0.5, 0], ["Co", "1d", 0.5, 0.5, 0.5]], "relaxed_in": "r²SCAN", "starting_structure": "a calculated one from the Open Quantum Materials Database"}, "ground_state": {"method": "r²SCAN", "program": "our DFT code", "energy_above_hull_meV_per_atom": 46, "magnetic_order": "antiferromagnetic", "kind_of_order_is_decided_in_this_method": false}, "notes_on_the_results": {"notes": ["Within 1.5 eV of the Fermi level the density of states, per eV and atom and averaged over about 0.1 eV, is highest (1.71) at the lower end of that range. Within 1.5 eV of the Fermi level it is lowest (0.61) at +0.35 eV.", "The remaining notes are on the crystal's structure and ground state.", "The magnetic order is undecided, since the lowest states are too close to rank with confidence."]}, "run_times": {"this_property": ["Our DFT code, r²SCAN single point with density of states (16 atoms, 432 k-points, 1,323-point k-mesh for the density of states, spin-polarised): 57 s on 16 vCPUs (AMD EPYC)."]}}